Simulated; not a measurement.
{"formula": "CeNi4Si", "space_group": "Cmmm", "property": "electric field gradients and quadrupole couplings", "method": {"name": "r²SCAN", "program": "our DFT code", "known_error": "In our tests on 74 crystals, 83 quadrupole couplings of various elements lay typically 10% from the measured ones, and within 25% four times in five, though small ones can be far off."}, "notes": ["The gradients are for atoms at rest. Vzz is the tensor's principal value of largest size. A coupling is the size of eQVzz/h, for the isotope's tabulated quadrupole moment Q (Stone, IAEA, INDC(NDS)-0833, 2021). A site's number counts its element's sites in the structure's order.", "Spin–orbit coupling is left out, which can move the gradients at and beside Ce. In our tests it moved some heavy elements' by next to nothing, and Bi's in Bi₂Se₃ by over half.", "The remaining notes are on the crystal's structure and ground state.", "r²SCAN leaves the 4f electron of trivalent Ce at the Fermi level, which can make an insulator a metal. A partly filled 4f shell has several states in r²SCAN, and a calculation can end in one that is up to 0.1 eV per atom above the lowest."], "caution": "Some of these results are doubtful; see the notes after them.", "structure": {"cell": {"a": 5.031, "b": 8.079, "c": 3.991}, "sites": [["Ce", "2a", 0, 0, 0], ["Ni", "4f", 0.25, 0.25, 0.5], ["Ni", "4i", 0, 0.3383, 0], ["Si", "2c", 0.5, 0, 0.5]], "relaxed_in": "r²SCAN", "starting_structure": "a calculated one from the Materials Project"}, "values": {"sites": {"Ce": {"Vzz_1e21_V_per_m2": null}, "Ni1": {"Vzz_1e21_V_per_m2": 3.21, "asymmetry": 0.19, "Vzz_axis": "at 63° to its shortest bond (to Si)", "isotope": "61Ni", "quadrupole_coupling_size_MHz": 12.6, "highest_NQR_line_MHz": 6.32}, "Ni2": {"Vzz_1e21_V_per_m2": -1.87, "asymmetry": 0.7, "Vzz_axis": "along c", "isotope": "61Ni", "quadrupole_coupling_size_MHz": 7.33, "highest_NQR_line_MHz": 3.95}, "Si": {"Vzz_1e21_V_per_m2": 1.25, "asymmetry": 0.25}}}, "ground_state": {"method": "r²SCAN", "program": "our DFT code", "energy_above_hull_meV_per_atom": 0, "magnetic_order": "none"}, "notes_on_the_results": {"notes": ["In 10²¹ V/m², Vzz comes out as +7.74 (asymmetry 0.82) at Ce. That isn't given as a value, since the f shell may be partly filled, and this calculation can't be relied on for which of its orbitals are filled.", "By Löwdin's projections, Ni1's d orbitals hold 8.86 electrons, and dxy + dx²−y² − (dxz + dyz)/2 − dz² is −0.06, with z along the axis of Vzz; Ni2's d orbitals hold 8.85 electrons, and dxy + dx²−y² − (dxz + dyz)/2 − dz² is +0.08, with z along the axis of Vzz. These counts move charge from anions to cations, so they compare only between sites with like neighbours, and to about 0.03 electron. A positive imbalance makes Vzz more positive, but uneven p orbitals, which aren't counted, often outweigh it.", "The gradient at Ni1 and Ni2 is less sure than the known error says. In our repeats of gradients over 0.3 × 10²¹ V/m² that passed our other checks, our DFT code's and VASP's sizes differed by over a quarter at 17 of 48 sites of Ni and 12 of 44 of Ir, against 4% of all others.", "At Si, a coarser mesh of k-points may change the gradient by up to a quarter, or by 0.04 × 10²¹ V/m² where it is small.", "Where the asymmetry is near 1, Vzz's sign and axis say little."]}, "run_times": {"this_property": ["Our DFT code, r²SCAN single point with electric field gradients (6 atoms, 4,800 k-points): 48 s on 16 vCPUs (AMD EPYC).", "Our DFT code, r²SCAN single point with electric field gradients (6 atoms, 2,304 k-points): 74 s on 4 vCPUs (AMD EPYC).", "Our DFT code, r²SCAN single point (6 atoms, 1,152 k-points): 37 s on 4 vCPUs (AMD EPYC).", "Together these used 20 vCPU-minutes."]}}